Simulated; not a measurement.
{"material": "amorphous ZrO₂ on GaN", "family": "amorphous insulators on GaN and silicon carbide", "design": {"channel": "GaN", "host": "Zr", "guest": null, "share": 0.3, "nitrogen": 0}, "what": "one cell of amorphous ZrO₂", "formula": "Zr33O66", "method": "Quenched from the melt with the learned potential PET-MAD, which also gave the vibrations, and relaxed with its cell in r²SCAN (our DFT code). The gap with vibrations is from one snapshot, so its difference from the gap at rest is noisy. A gap is at Γ. It passes over one filled level for every 20 anions, and up to as many empty ones that are spread over fewer than ten atoms. The optical permittivity is from r²SCAN in VASP.", "check_against_measurements": {"summary": "Barriers for holes were compared with 18 photoemission values from three groups, mostly of simple oxides on GaN. A change of insulator within one group's values was 0.63 eV off, against 1.03 eV for predicting no change, but among the metal oxides alone it was hardly better than predicting no change. Barriers for electrons failed the same check (1.6 eV off, no better than no change), and oxynitrides, the interface's own dipole and the other properties are unchecked.", "properties": {"barrier for holes": {"bar": "missed, with an error in a change of 0.63 eV, where 0.5 was allowed and predicting no change gives 1.03", "least_change_taken_as_resolved": "0.65 eV"}}, "failed": {"barrier for electrons": "an error in a change of 1.63 eV, against a bar of 0.50 and 1.60 for predicting no change"}}, "known_limit": "Against 12 measured cases on GaN and SiC, ten of this method's conduction edges were within about 0.8 eV, as often high as low. MgO's was about 3 eV too low, and that of an oxide of Al and Ti 1.5 eV too high. So a change in the barrier for electrons between insulators was no better than predicting none.", "caveats": ["By our own rule, a cell is partly crystallised if its cations' strongest Bragg peak is over half a perfect crystal's. Glassy ones have 0.15 to 0.4 of it, and some lie between.", "The hybrid's gaps of these glasses can miss those of real films by about 2 eV either way. Silica's is 9.9 eV against a measured 8.9 (Afanas'ev and Stesmans, 2000), and MgO's barriers on GaN are 2.3 eV for holes and 0.1 for electrons, against a measured 1.2 and 2.8 (Supardan and colleagues, 2019)."], "quench_ps": 13.8, "partly_crystallised": false, "density_g_cm3": 5.239, "optical_permittivity_zz": 4.485, "gap_ev": {"r2scan": 4.117, "hse06": 5.195, "dielectric_dependent_pbe0": 5.706, "dielectric_dependent_pbe0_with_vibrations": 5.582}, "cations": {"Zr": {"anions_around": 6.424, "median_bond_angstrom": 2.124}}, "largest_force_left_ev_angstrom": 0.051, "structure_from_learned_potential": {"lattice_angstrom": [[10.887, 0.0, 0.0], [0.0, 10.887, 0.0], [0.0, 0.0, 10.887]], "sites_fractional": [["Zr", 0.0939, 0.0278, 0.6551], ["O", 0.8551, 0.3856, 0.6143], ["O", 0.5038, 0.0197, 0.8609], ["O", 0.6134, 0.2085, 0.6879], ["Zr", 0.3523, 0.0325, 0.4175], ["Zr", 0.6801, 0.9788, 0.391], ["Zr", 0.5686, 0.663, 0.5026], ["Zr", 0.3194, 0.4493, 0.448], ["O", 0.5971, 0.9804, 0.1305], ["O", 0.0646, 0.73, 0.9657], ["O", 0.2519, 0.1205, 0.2742], ["Zr", 0.8458, 0.565, 0.5344], ["O", 0.2416, 0.172, 0.7004], ["O", 0.954, 0.6247, 0.3846], ["O", 0.9625, 0.9528, 0.5318], ["Zr", 0.8893, 0.6721, 0.9564], ["Zr", 0.4398, 0.9416, 0.0337], ["O", 0.335, 0.248, 0.4708], ["Zr", 0.9333, 0.1253, 0.9184], ["O", 0.4236, 0.4119, 0.6142], ["O", 0.1458, 0.3943, 0.5216], ["O", 0.1794, 0.0568, 0.4907], ["O", 0.1725, 0.1689, 0.0484], ["O", 0.0393, 0.263, 0.8274], ["O", 0.7542, 0.0507, 0.9461], ["Zr", 0.8316, 0.8891, 0.6702], ["O", 0.4869, 0.5629, 0.8639], ["O", 0.7334, 0.5583, 0.9154], ["Zr", 0.4485, 0.898, 0.7246], ["Zr", 0.2566, 0.7606, 0.231], ["Zr", 0.4169, 0.2227, 0.6461], ["O", 0.8416, 0.7559, 0.542], ["O", 0.8966, 0.0622, 0.7371], ["O", 0.2786, 0.5929, 0.5727], ["Zr", 0.7988, 0.3956, 0.981], ["Zr", 0.58, 0.1746, 0.192], ["O", 0.7896, 0.2582, 0.8344], ["Zr", 0.779, 0.9417, 0.1056], ["O", 0.2056, 0.4237, 0.7897], ["O", 0.6414, 0.8623, 0.7019], ["Zr", 0.141, 0.7134, 0.6339], ["O", 0.6885, 0.2935, 0.3185], ["O", 0.5716, 0.782, 0.9477], ["O", 0.1281, 0.7784, 0.4737], ["O", 0.4203, 0.2545, 0.8357], ["Zr", 0.2225, 0.2383, 0.8762], ["Zr", 0.1222, 0.2243, 0.42], ["O", 0.4777, 0.5397, 0.3947], ["O", 0.241, 0.9196, 0.071], ["O", 0.7463, 0.0527, 0.5432], ["O", 0.759, 0.101, 0.2305], ["O", 0.0089, 0.5723, 0.6434], ["Zr", 0.9672, 0.8221, 0.3982], ["O", 0.256, 0.3843, 0.0157], ["O", 0.3337, 0.8674, 0.3577], ["Zr", 0.1127, 0.0299, 0.1664], ["Zr", 0.8027, 0.2052, 0.646], ["O", 0.0293, 0.8468, 0.7312], ["O", 0.3599, 0.8419, 0.8883], ["O", 0.2489, 0.8852, 0.6901], ["O", 0.1156, 0.0367, 0.8567], ["O", 0.5892, 0.8274, 0.4362], ["O", 0.4348, 0.0342, 0.593], ["O", 0.9647, 0.4935, 0.9149], ["O", 0.6423, 0.2764, 0.0302], ["O", 0.9593, 0.002, 0.061], ["Zr", 0.8625, 0.2635, 0.2395], ["O", 0.9109, 0.2561, 0.0566], ["Zr", 0.3034, 0.2718, 0.1584], ["Zr", 0.0446, 0.3838, 0.6766], ["O", 0.4242, 0.1336, 0.0839], ["Zr", 0.6053, 0.1761, 0.8765], ["O", 0.8147, 0.8894, 0.3002], ["Zr", 0.0674, 0.509, 0.2962], ["O", 0.7088, 0.5689, 0.4019], ["O", 0.6847, 0.5945, 0.6356], ["O", 0.8112, 0.7656, 0.0852], ["Zr", 0.15, 0.5405, 0.9657], ["O", 0.4667, 0.3291, 0.2319], ["O", 0.5263, 0.0809, 0.3491], ["Zr", 0.3572, 0.5383, 0.7358], ["O", 0.2064, 0.3607, 0.2962], ["O", 0.2783, 0.6358, 0.0692], ["O", 0.2209, 0.6561, 0.8111], ["O", 0.4705, 0.7058, 0.6722], ["O", 0.7926, 0.4351, 0.1629], ["O", 0.0105, 0.1398, 0.2873], ["O", 0.8188, 0.7593, 0.8123], ["Zr", 0.1747, 0.856, 0.884], ["O", 0.0074, 0.2062, 0.5823], ["O", 0.2323, 0.5965, 0.3251], ["Zr", 0.4628, 0.651, 0.0319], ["O", 0.4294, 0.7939, 0.1516], ["O", 0.5641, 0.5494, 0.132], ["Zr", 0.6217, 0.4619, 0.2749], ["O", 0.9666, 0.3596, 0.3583], ["O", 0.0489, 0.5439, 0.1268], ["Zr", 0.6374, 0.6851, 0.8011], ["O", 0.0884, 0.8566, 0.2473]]}, "structure_after_r2scan": {"lattice_angstrom": [[10.863, 0.024, 0.017], [0.024, 10.788, 0.092], [0.017, 0.092, 10.999]], "sites_fractional": [["Zr", 0.095, 0.0274, 0.6536], ["O", 0.8572, 0.3849, 0.6115], ["O", 0.5026, 0.021, 0.8599], ["O", 0.6124, 0.2071, 0.6896], ["Zr", 0.353, 0.031, 0.4171], ["Zr", 0.6813, 0.9796, 0.3943], ["Zr", 0.5658, 0.6604, 0.5048], ["Zr", 0.3195, 0.4501, 0.4467], ["O", 0.5959, 0.9818, 0.1268], ["O", 0.0617, 0.7307, 0.9631], ["O", 0.2516, 0.1205, 0.2739], ["Zr", 0.8457, 0.5662, 0.5351], ["O", 0.2413, 0.1727, 0.6996], ["O", 0.9543, 0.6274, 0.386], ["O", 0.9619, 0.9556, 0.5339], ["Zr", 0.8866, 0.6709, 0.9637], ["Zr", 0.439, 0.943, 0.0318], ["O", 0.3364, 0.2472, 0.4704], ["Zr", 0.9325, 0.1247, 0.9176], ["O", 0.4278, 0.4114, 0.6114], ["O", 0.145, 0.3965, 0.5146], ["O", 0.1808, 0.0552, 0.4906], ["O", 0.1705, 0.1697, 0.0477], ["O", 0.0374, 0.264, 0.8264], ["O", 0.7544, 0.0509, 0.9466], ["Zr", 0.8346, 0.8873, 0.6732], ["O", 0.4877, 0.5599, 0.8639], ["O", 0.7324, 0.5579, 0.9177], ["Zr", 0.4506, 0.8965, 0.7269], ["Zr", 0.2585, 0.762, 0.2269], ["Zr", 0.4171, 0.2209, 0.6447], ["O", 0.8417, 0.7578, 0.543], ["O", 0.894, 0.062, 0.7385], ["O", 0.282, 0.5923, 0.5751], ["Zr", 0.7981, 0.3933, 0.9814], ["Zr", 0.5784, 0.1751, 0.1904], ["O", 0.7869, 0.2614, 0.8343], ["Zr", 0.7789, 0.9429, 0.1087], ["O", 0.2052, 0.421, 0.7855], ["O", 0.6441, 0.8622, 0.704], ["Zr", 0.1437, 0.7117, 0.6371], ["O", 0.6861, 0.2932, 0.3172], ["O", 0.572, 0.7814, 0.9429], ["O", 0.128, 0.7805, 0.4796], ["O", 0.4186, 0.2589, 0.8323], ["Zr", 0.2221, 0.2371, 0.8746], ["Zr", 0.1214, 0.2237, 0.4165], ["O", 0.4774, 0.5407, 0.3927], ["O", 0.2403, 0.9185, 0.0719], ["O", 0.747, 0.0596, 0.5403], ["O", 0.7569, 0.1013, 0.2293], ["O", 0.0101, 0.5705, 0.6436], ["Zr", 0.9687, 0.825, 0.4017], ["O", 0.2553, 0.3844, 0.0115], ["O", 0.3352, 0.8667, 0.3538], ["Zr", 0.1113, 0.0303, 0.166], ["Zr", 0.8009, 0.2059, 0.6469], ["O", 0.0307, 0.8461, 0.7312], ["O", 0.3599, 0.8405, 0.89], ["O", 0.2497, 0.8851, 0.693], ["O", 0.1149, 0.0369, 0.8561], ["O", 0.5894, 0.8276, 0.4426], ["O", 0.4357, 0.0317, 0.5919], ["O", 0.9642, 0.4933, 0.9247], ["O", 0.6407, 0.2764, 0.0296], ["O", 0.9599, 0.9991, 0.0607], ["Zr", 0.861, 0.2643, 0.2392], ["O", 0.9086, 0.2519, 0.0572], ["Zr", 0.3024, 0.2733, 0.1563], ["Zr", 0.0482, 0.3807, 0.6714], ["O", 0.4223, 0.1357, 0.0811], ["Zr", 0.6038, 0.178, 0.8772], ["O", 0.8158, 0.891, 0.3029], ["Zr", 0.0671, 0.5114, 0.2974], ["O", 0.7076, 0.5677, 0.4048], ["O", 0.6856, 0.5938, 0.6368], ["O", 0.8076, 0.7654, 0.0896], ["Zr", 0.1488, 0.5414, 0.9662], ["O", 0.4653, 0.3301, 0.2287], ["O", 0.5261, 0.0789, 0.347], ["Zr", 0.3599, 0.5324, 0.7365], ["O", 0.207, 0.3618, 0.294], ["O", 0.2779, 0.6358, 0.069], ["O", 0.2228, 0.6529, 0.8132], ["O", 0.4714, 0.7049, 0.6744], ["O", 0.7923, 0.4354, 0.1613], ["O", 0.0096, 0.1379, 0.2876], ["O", 0.8213, 0.7581, 0.8161], ["Zr", 0.1745, 0.8557, 0.8834], ["O", 0.0109, 0.2055, 0.5823], ["O", 0.2322, 0.5982, 0.3264], ["Zr", 0.4619, 0.6504, 0.0276], ["O", 0.4315, 0.793, 0.1477], ["O", 0.5637, 0.5509, 0.1309], ["Zr", 0.6208, 0.4644, 0.2751], ["O", 0.9663, 0.3587, 0.3563], ["O", 0.051, 0.5504, 0.1299], ["Zr", 0.64, 0.6832, 0.8009], ["O", 0.0895, 0.8568, 0.2503]]}, "run_times": ["r²SCAN and HSE06 on the channel's crystal in our DFT code (4 atoms): 11 s on 16 vCPUs (Intel Xeon).", "melt, quench and vibrations of the glass with PET-MAD, 6 runs (99 atoms): 888 to 1,535 s each on 4 vCPUs (AMD EPYC, Intel Xeon).", "r²SCAN relaxation of the glass in our DFT code, 6 runs (99 atoms): 70 to 394 s each on 16 vCPUs (AMD EPYC, Intel Xeon).", "levels of the glass in our DFT code, once with HSE06 and twice with dielectric-dependent PBE0, 6 runs (99 atoms): 195 to 486 s each on 16 vCPUs (AMD EPYC, Intel Xeon).", "melt and quench of the insulator on the channel with PET-MAD, 10 runs (282 atoms): 648 to 3,246 s each on 16 vCPUs (AMD EPYC, Intel Xeon).", "r²SCAN relaxation of the stack in our DFT code, 10 runs (372 atoms): 278 to 646 s each on 16 vCPUs (AMD EPYC, Intel Xeon)."]}